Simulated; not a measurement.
{"formula": "Ba3MgNb2O9", "space_group": "P-3m1", "property": "vacancy", "of": {"defect": "Nb vacancy", "charge": 0}, "method": {"name": "r²SCAN supercell, relaxed in a fixed cell", "program": "our DFT code", "known_error": "In 25 pure metals the vacancy's energy was 0.3 eV from the measured one on average and up to 1.1 eV off, and five vacancies other than O's in compounds with a gap were 0.2 to 1.1 eV too low; no alloy or metallic compound was checked, and of magnetic compounds only two oxides, whose O vacancies were 0.3 and 0.9 eV too high."}, "notes": ["It is in a supercell of 90 atoms that repeats every 10.0 Å.", "In the compound the chemical potential of Nb is at most its element's, and wherever it is lower, the vacancy costs less by as much.", "Only the neutral defect was calculated, though in a crystal with a gap a charged one may cost less.", "The remaining notes are on the crystal's structure and ground state.", "In a wide-gap oxide of Ti, V, Nb, Ta, Mo or W, the gap in r²SCAN is typically 0 to 15% below the measured edge of absorption, by our tests."], "caution": "Some of these results are doubtful; see the notes after them.", "structure": {"cell": {"a": 5.785, "c": 7.1}, "sites": [["Ba", "1a", 0, 0, 0], ["Ba", "2d", "1/3", "2/3", 0.3331], ["Mg", "1b", 0, 0, 0.5], ["Nb", "2d", "1/3", "2/3", 0.8212], ["O", "3e", 0.5, 0, 0], ["O", "6i", 0.1718, 0.8282, 0.6745]], "relaxed_in": "r²SCAN", "starting_structure": "a measured one from the Crystallography Open Database"}, "values": {"formation_energy_with_its_atom_put_in_its_element_eV": 14.42, "the_same_with_no_atom_moved_eV": 19.07, "element_as": "bcc Nb (space group Im-3m)", "change_of_net_moment_muB": 1.0, "is_lower_by_another_search": true}, "ground_state": {"method": "r²SCAN", "program": "our DFT code", "energy_above_hull_meV_per_atom": 0, "magnetic_order": "none"}, "notes_on_the_results": {"notes": ["Those differ slightly, which adds to the error of any difference between the runs, and can by itself fail a check.", "Relaxing moves the nearest atoms: 6 O by between 1.23 Å inwards and 0.22 Å outwards. That counts only the distance from the site, and the whole move is up to 1.67 Å. The distances that shorten by 0.4 Å or more, to under 3.6 Å, are 2 O–O from 2.80 to 1.35 Å, 1 Ba–O from 4.96 to 3.38 Å, 1 O–O from 2.80 to 2.24 Å and 1 O–O from 4.02 to 2.75 Å.", "The crystal's gap in r²SCAN is 3.30 eV, and the vacancy leaves 1.0 empty states in it, about 0.9 eV above the valence band.", "Many real oxides, nitrides and halides trap a hole on one or two anions beside a cation's vacancy, and a functional without exact exchange tends to spread it. So such a vacancy's empty levels may lie much deeper in the gap, and nothing here shows that it is a shallow acceptor.", "A learned potential (PET-OMat) gave DFT its first guess. It also pushed the atoms around this vacancy to look for other minima, and the lowest that it reached in that way led DFT to the form that counts. Such a search can miss a still lower one. Seven further starting structures for DFT had a new bond or two between the vacancy's anions, or one anion moved into the empty site. Those gave no clearly lower form. Also relaxed: the same site from a starting structure with an anion in the empty site, 0.88 eV higher (its largest move is O's 2.07 Å, its shortest new contact is O–O at 1.40 Å and its highest filled level lies about 0.4 eV above the valence band); the same site from a starting structure with bonded anions, 0.93 eV higher (its largest move is O's 1.62 Å, its shortest new contact is O–O at 1.38 Å and its highest filled level lies about 0.5 eV above the valence band); the same site from a starting structure with bonded anions, 1.05 eV higher (its largest move is O's 0.82 Å and its shortest new contact is O–O at 1.23 Å); the same site from a starting structure with bonded anions, 1.25 eV higher; the same site from a starting structure with bonded anions, 2.20 eV higher; the same site from a starting structure with bonded anions, 2.77 eV higher; the same site from the undistorted crystal, 3.50 eV higher.", "Our separate study of its charges, by VASP in the same functional, gave the neutral vacancy 13.98 eV against its element. So a lower form may have been missed here, though that study's supercell and single k-point may account for a few tenths of an eV."]}, "run_times": {"this_property": ["The learned potential PET-OMat, relaxations of a supercell with a vacancy (89 atoms, 1 defect position): 72 s on 16 vCPUs (Intel Xeon).", "Our DFT code, r²SCAN relaxation in a fixed cell, 19 runs (2×2×2 k-mesh): from 30 s (89 atoms, 8 steps) to 5.2 min (89 atoms, spin-polarised, 16 steps) on 16 vCPUs, summing to 32 min.", "Our DFT code, r²SCAN single point, 19 runs (89 atoms, spin-polarised): from 31 s to 99 s (both of those: 2×2×2 k-mesh) on 16 vCPUs, summing to 16 min.", "Our DFT code, r²SCAN single point, 2 runs (15 atoms): 10 s (48 k-points) and 13 s (108 k-points) on 4 vCPUs (Intel Xeon).", "Our DFT code, r²SCAN single point, 2 runs (89 atoms, 2×2×2 k-mesh, spin-polarised): 2.1 to 6.2 min each on 16 vCPUs.", "Together these used 15 vCPU-hours.", "Its runs, timed or not, include those on the perfect crystal, but not any shared ones behind its element's energy."]}}